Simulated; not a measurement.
{"title": "Diffusion of Cr through RhAl, by Rh vacancies", "series": ["Cr in intermetallic compounds, on a host atom's site", "Guests in RhAl, on the Rh site"], "method": "Plane-wave PAW DFT in our DFT code, in a neutral periodic cell of the ideal crystal, of fixed size, at 0 K, with no zero-point energy or spin–orbit coupling. The learned potential PET-OMat-S 1.0 proposed starting structures, and gives none of the values. r²SCAN relaxed them with quicker settings: a 2×2×2 k-mesh, a smearing of 0.2 eV, coarser grids, larger cores for a host's late metals, and plane waves that fade out around 390 eV. r²SCAN's energies are single points at those structures, on a 8×8×8 mesh (interpolated from a coarser one) with that cutoff at 510 eV and a search for lower electronic and magnetic states, and are extrapolated from a smearing of 0.1 eV to none. PBEsol, RPBE and optB86b-vdW gave single points on the coarse mesh, with spin only where r²SCAN has moments and with those structures stretched to each one's own lattice, and take r²SCAN's correction for the mesh.", "search": "The potential found 6 forms and tried 41 paths between them. r²SCAN then made 7 relaxations, screened the saddles that could matter by single points, and made 4 climbing-image elastic bands, from bent starts. No saddle's vibrations were calculated. The search allows one vacancy, within 5.4 Å of the guest, and at most one host atom on a wrong site, so it leaves out clusters of vacancies. This is diffusion through the perfect lattice, while in a real film grain boundaries are often much faster.", "definitions": "The migration barrier is the highest saddle of the lowest path found on which the guest can travel without end, over the defect's lowest form. The pair has to travel as a whole, so the vacancy must also get round the guest, or leave it and come back. A binding energy is positive where the two attract. The activation energies are the highest saddle over the lone guest on its site, with and without the cost of making the vacancy, and hold at low temperature while few guests are paired. But where a vacancy costs less than the binding energy, most guests on these sites are paired in equilibrium, so the one with equilibrium vacancies counts from the pair, and equals the migration barrier. Clusters aren't allowed for. A guest that prefers another sort of site has to pay that difference too. A removed host atom goes to a reservoir at either of two limits. Each is where the host meets that pure element (face-centred cubic Rh; face-centred cubic Al) or, if that comes first, where the other element's vacancies cost nothing. Each method has its own limits, which are named as in r²SCAN. These are outer bounds, which ignore antisites, the host's other compounds and any that the guest would form. A relaxation volume is by how much the defect would swell a free crystal, and directions are on the conventional cell's three axes.", "known_errors": "Against measurements, the main method's activation energies with equilibrium vacancies, taken at a pure element's chemical potential or midway between the two and not at these records' narrower limits, were 51% off on average (2.25 eV, and at worst 101% too high, for Mo in MoSi₂) for 10 cases in TiC, ZrC, NbC, NiAl, MoSi₂, TiSi₂, CoSi₂ and TiN, and 9 were too high. That misses our mark for the values. The other functionals erred alike. The cell's size and the search's limits explain a part. The rest, which wasn't tested, is probably that real samples are off stoichiometry, and diffuse by clusters of defects or along boundaries. So diffusion in a real film may be many decades faster. The barrier wasn't checked apart from the other terms. In tests, a final mesh 1.6 times as dense moved 9 barriers by 0.01 eV on average (0.4% of their size, and 0.03 eV at most), and 21 vacancies' formation energies by 0.03 eV on average (1.4% of their size, and 0.13 eV at most). Cells of twice the size moved 14 barriers by 0.09 eV on average (3.0% of their size, and 0.39 eV at most), and 12 vacancies' formation energies by 0.07 eV on average (2.3% of their size, and 0.29 eV at most). VASP in our DFT code's place moved 7 barriers by 0.01 eV on average (0.3% of their size, and 0.02 eV at most), and 4 vacancies' formation energies by 0.01 eV on average (0.3% of their size, and 0.02 eV at most). The search can miss a lower path or form. Of 53 routes that a test searched again, twice as hard and with other potentials, 4 ended with a saddle or a resting form over 0.1 eV lower, and 2 with one that much higher, by up to 23% of the barrier. Binding energies are less sure in proportion. The denser mesh moved 7 of them by 0.03 eV on average (9% of their size, and 0.06 eV at most), and the larger cells moved 10 by 0.04 eV (10%, and 0.14 eV at most).", "doubts": ["Some of these results are doubtful; see the notes after them."], "host": {"name": "RhAl", "structure": "CsCl type", "space_group": "Pm-3m (221)", "r²SCAN lattice constants, Å": [2.979, 2.979, 2.979], "r²SCAN bulk modulus, GPa": 213, "supercell": "108 sites, at least 12.64 Å from their images", "formation energy, eV per atom": {"r²SCAN": -1.16, "PBEsol": -1.09, "RPBE": -1.06, "optB86b-vdW": -1.07}, "r²SCAN mean Bader charges, e": {"Rh": -2.15, "Al": 2.15}, "r²SCAN chemical potentials, in eV from the pure elements'": {"Rh-rich (where Al vacancies cost nothing)": {"Rh": -0.2, "Al": -2.13}, "Al-rich (where Rh vacancies cost nothing)": {"Rh": -1.99, "Al": -0.34}}}, "values": {"migration barrier, eV": {"r²SCAN": 3.67, "PBEsol": 3.57, "RPBE": 3.24, "optB86b-vdW": 3.38}, "vacancy's formation energy, eV": {"against pure Rh": {"r²SCAN": 1.99, "PBEsol": 1.94, "RPBE": 1.82, "optB86b-vdW": 1.85}, "Rh-rich (where Al vacancies cost nothing)": {"r²SCAN": 1.78, "PBEsol": 1.94, "RPBE": 1.59, "optB86b-vdW": 1.73}, "Al-rich (where Rh vacancies cost nothing)": {"r²SCAN": 0.0, "PBEsol": 0.0, "RPBE": 0.0, "optB86b-vdW": 0.0}}, "activation energy with equilibrium vacancies, eV": {"Rh-rich (where Al vacancies cost nothing)": {"r²SCAN": 5.33, "PBEsol": 5.42, "RPBE": 4.73, "optB86b-vdW": 5.03}, "Al-rich (where Rh vacancies cost nothing)": {"r²SCAN": 3.67, "PBEsol": 3.57, "RPBE": 3.24, "optB86b-vdW": 3.38}}, "binding energy of the lowest pair, eV": {"r²SCAN": 0.12, "PBEsol": 0.09, "RPBE": 0.1, "optB86b-vdW": 0.08}, "activation energy at a fixed concentration of vacancies, eV": {"r²SCAN": 3.55, "PBEsol": 3.48, "RPBE": 3.15, "optB86b-vdW": 3.3}, "r²SCAN binding energy of a pair 5.16 Å apart, eV": 0.06, "the path's highest hop that moves the guest": {"in which": "the guest moves 2.4 Å and an atom of Al moves 2.38 Å", "its top over the lowest pair, eV": {"r²SCAN": 3.04, "PBEsol": 3.11, "RPBE": 2.81, "optB86b-vdW": 3.0}}, "directions": "That barrier is for travel in all three dimensions.", "agreement": "r²SCAN, PBEsol, RPBE and optB86b-vdW put the migration barrier from 3.24 to 3.67 eV, a spread of 12% of r²SCAN's value."}, "rates": {"about": "Each is log₁₀ of a rate in s⁻¹, as ν exp(−E/kT) with that functional's energy. ν is 4.2 THz, the frequency in a sine-shaped well of the limiting hop's r²SCAN height, length and mass. That leaves out the entropy and the number of equivalent hops, which can add two or more decades, and an error of 0.1 eV is 0.75 decades at 400 °C.", "one pair's passages over the highest saddle": {"100 °C": {"r²SCAN": -37.0, "PBEsol": -35.6, "RPBE": -31.2, "optB86b-vdW": -33.1}, "400 °C": {"r²SCAN": -14.9, "PBEsol": -14.1, "RPBE": -11.7, "optB86b-vdW": -12.7}, "800 °C": {"r²SCAN": -4.6, "PBEsol": -4.1, "RPBE": -2.6, "optB86b-vdW": -3.3}}}, "the lowest form, in r²SCAN": {"form": "The guest is on a site of Rh, 0.03 Å from its centre. Empty site: Rh (4.2 Å from the guest).", "guest's nearest atoms' distances, Å": {"Al": [2.62, 2.62, 2.62, 2.62, 2.63, 2.63, 2.64, 2.64], "Rh": [2.93, 2.93, 2.93, 2.94, 2.97, 2.97]}, "guest's Bader charge, e": 0.16, "guest's Bader volume, Å³": 13.1, "guest's moment, μB": 2.96, "relaxation volume, Å³": -2.3, "atoms around the guest (x y z from it, Å)": "Al 1.49 1.51 -1.53; Al -1.54 1.51 1.49; Al 1.49 -1.51 -1.53; Al -1.53 -1.51 1.49; Al 1.56 -1.44 1.56; Al 1.56 1.44 1.56; Al -1.53 1.51 -1.53; Al -1.53 -1.51 -1.53; Rh -0.06 0.00 2.93; Rh 2.93 0.00 -0.06; Rh -0.01 2.93 -0.02; Rh -0.02 -2.94 -0.02; Rh -0.02 0.00 -2.97; Rh -2.97 0.00 -0.02"}, "the highest saddle, in r²SCAN": {"on a hop in which": "an atom of Rh moves 3.05 Å", "that atom's nearest atoms' distances, Å": {"Al": [2.3, 2.32, 2.32, 2.32]}, "guest's nearest atoms' distances, Å": {"Al": [2.51, 2.59, 2.61, 2.61, 2.62, 2.65, 2.65, 2.65], "Rh": [2.89, 2.92, 2.92, 2.97, 2.97, 3.03]}, "guest's Bader charge, e": 0.05, "guest's Bader volume, Å³": 13.4, "guest's moment, μB": 2.89, "relaxation volume, Å³": 4.1, "atoms around the guest (x y z from it, Å)": "Al 1.39 1.56 1.39; Al -1.49 -1.50 -1.49; Al -1.50 -1.47 1.55; Al 1.55 -1.47 -1.50; Al -1.49 1.56 -1.49; Al -1.50 1.56 1.53; Al 1.53 1.56 -1.50; Al 1.60 -1.39 1.60; Rh 0.03 -2.89 0.03; Rh -2.92 0.04 0.02; Rh 0.02 0.04 -2.92; Rh 0.01 0.05 2.97; Rh 2.97 0.05 0.02; Rh 0.00 3.03 0.00"}, "path": {"about": "Energies here are r²SCAN's with the quicker settings, over form A, which is the lowest with the final ones. These hops can be repeated without end, and each round advances the guest by 2.11 Å along [0 1 -1] on average.", "forms": {"A": {"energy, eV": 0.0, "form": "The guest is on a site of Rh, 0.03 Å from its centre. Empty site: Rh (4.2 Å from the guest)."}, "B": {"energy, eV": 0.06, "form": "The guest is on a site of Rh, 0.03 Å from its centre. Empty site: Rh (5.1 Å from the guest)."}, "C": {"energy, eV": 2.22, "form": "The guest is on a site of Al, 0.15 Å from its centre. Empty or shared site: Rh (2.4 Å from the guest). An atom of Al (2.6 Å from the guest) stands on a site of Rh."}}, "hops": [{"from": "A", "to": "B", "in which": "an atom of Rh moves 3.05 Å", "top, eV": 3.58}, {"from": "B", "to": "A", "in which": "an atom of Rh moves 3.05 Å", "top, eV": 3.58}, {"from": "A", "to": "C", "in which": "the guest moves 2.4 Å and an atom of Al moves 2.38 Å", "top, eV": 3.01}, {"from": "C", "to": "C", "in which": "an atom of Al moves 2.35 Å and an atom of Al moves 2.35 Å", "top, eV": 3.36}, {"from": "C", "to": "A", "in which": "the guest moves 2.4 Å and an atom of Al moves 2.38 Å", "top, eV": 3.01}]}, "notes_on_the_results": {"doubts": ["A host atom's hop limits the path, and atoms can take wrong sites well under its top. Cycles with two host atoms on wrong sites weren't tried, so the barrier is an upper bound."]}, "run_times": ["r²SCAN relaxation of the perfect supercell, in our DFT code (108 atoms): 87 s on 16 vCPUs (AMD EPYC).", "r²SCAN single points at the full cutoff, on the fine mesh with a search for lower electronic states, and on the coarse mesh, in our DFT code, 8 runs (107 to 108 atoms): 30 to 50 s each on one H100.", "single points in PBEsol, RPBE, optB86b-vdW, in our DFT code, 4 runs (107 to 108 atoms): 10 to 159 s each on one H100.", "relaxations of a reference crystal or molecule in each functional, in our DFT code, 8 runs (1 to 2 atoms): 6 to 24 s each on 8 vCPUs (AMD EPYC, Intel Xeon).", "a search for forms and paths with the learned potential PET-OMat-S 1.0, which only proposes structures (107 atoms): 414 s on 8 vCPUs (AMD EPYC).", "a stretch of the search for the lowest path, which is many r²SCAN relaxations and elastic bands, in our DFT code (107 atoms): 102 s on one H100.", "a search for single sites' forms with the learned potential PET-OMat-S 1.0, which only proposes structures, 2 runs (107 to 108 atoms): 43 to 233 s each on 4 vCPUs (AMD EPYC).", "r²SCAN relaxations of one site, in our DFT code, 2 runs (107 to 108 atoms): 32 to 198 s each on 8 vCPUs (AMD EPYC, Intel Xeon 6975P-C)."]}